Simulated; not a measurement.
{"material": "amorphous SiO₂/largely crystalline HfO₂ with an oxide layer of 50% Sr and 50% Zr", "family": "dipole layers between amorphous silica and largely crystalline hafnia", "design": {"dopant": "Zr", "codopant": "Sr", "share": 50}, "added_cations_1e14_per_cm2": {"Sr": 3.63, "Zr": 3.63}, "method": "Learned potentials made this structure. NEP89 quenched the two films, and PET-MAD relaxed them, and then, with every mass set to 25 u, melted the middle of the stack at 5000 K, held it at 3200 K for 4.5 ps, cooled it to 1400 K in 9 ps and then to 100 K, and relaxed it. r²SCAN at 500 eV (PAW, Γ point, dipole correction) then relaxed it for up to 12 steps, towards 0.12 eV/Å. Atoms tagged 0 stayed where the potentials put them, and those tagged 2 moved as one body. The undoped stacks' and crystalline oxides' values were calculated beforehand in the DFT code, with the same PAW files. A threshold shift is the vacuum step of a blank, which is the same stack with a layer of HfO₂, less this stack's.", "check_against_measurements": "This method missed its check: for six elements, differences between mean shifts were 0.32 V off, where 0.25 was allowed and predicting no change gives 0.44. That supports a large change's direction, and not its size. The other quantities are unchecked. Measured with Sr alone, in other stacks: the most negative of five caps of unknown dose (Kirsch et al., Applied Physics Letters, 2008), whose shifts were 0.25 to 0.6 V in size (Sivasubramani et al., VLSI Symposium 2007). No measured shift was compared for Zr.", "limits": "There is no silicon channel, gate metal or fixed charge, and the layer was put at the interface by hand. The potentials have no explicit long-range electrostatics. PET-MAD's energies favour large dipoles more than r²SCAN's do, so it probably exaggerates differences between layers. The slab's free faces can set its gap. The melt's height is fixed by an assumed volume for each oxide, which the added thickness mostly repeats.", "note": "This is one small glass. Its step scatters from glass to glass by 0.6 to 1.2 V, depending on the layer, so only the mean of many is a prediction. A state's shares are as the DFT code divides it among the atoms, and another division would give other shares.", "zero_of_the_shifts": "The blank only adds HfO₂ to HfO₂, which should shift nothing, yet its vacuum step lies 0.26 ± 0.05 V from that of the stack with no layer, for an unknown cause. So the zero of these shifts is unsure by about that much, and those from the blank were mostly more negative than the measured ones.", "threshold_shift_of_all_cells_V": {"mean": -0.602, "standard_error": 0.078, "cells": 128, "mean_from_the_stack_with_no_layer": -0.338}, "r2SCAN": {"vacuum_step_hafnia_less_silica_eV": -0.097, "slab_gap_eV": 4.191, "highest_filled_state_shares": {"O": 0.95, "Si": 0.0, "Hf": 0.05, "Zr": 0.0, "Sr": 0.01}, "lowest_empty_state_shares": {"O": 0.68, "Si": 0.16, "Hf": 0.02, "Zr": 0.05, "Sr": 0.09}, "threshold_shift_V": -1.526, "largest_force_left_eV_per_angstrom": 0.081, "dopants": {"Sr": {"effective_coordination_number": 4.42, "oxygen_bond_angstrom": 2.508, "share_of_its_oxygens_on_Si": 0.35, "share_of_its_oxygens_on_Hf": 0.59}, "Zr": {"effective_coordination_number": 4.78, "oxygen_bond_angstrom": 2.04, "share_of_its_oxygens_on_Si": 0.35, "share_of_its_oxygens_on_Hf": 0.59}}, "Si_O_Si_bridges": 44, "oxygens_on_one_Si": 8, "O_O_bonds": 0}, "structure_from_the_learned_potentials": {"cell_angstrom": [10.5, 10.5, 29.0], "elements": "O Si O Si O O O Si Si Si Si O O O O O O O Si O O O O O O O O Si Si O O O Si Si Si Si O O O O O Si O Si Si O O Si O O O Si Si Si O O Si O O O O O O O O O O Si Si O O Si O O O O Hf O Hf O Hf O O O O O O O Hf O O O O Hf O Hf Hf Hf Hf Hf O O O O O O O O Hf Hf O O O O O O O O Hf Hf O O Hf O Hf O O Hf O Hf O Hf O O Hf O Hf O Hf Hf O Hf O O O O O Zr O Sr Sr Zr Sr O O O Zr O O Zr O O Sr O", "tags": "11100011011101111000110011011101001011001111000111100000000100000100000112211211111112122112122122112222121111211122211212222222211211212212112211111111111111111111", "positions_angstrom": [[9.74, 5.721, 12.465], [3.35, 0.999, 12.946], [6.189, 2.409, 9.9], [8.991, 2.382, 6.327], [5.299, 9.043, 7.226], [9.316, 6.219, 5.241], [3.288, 8.028, 14.913], [8.452, 1.99, 11.647], [4.609, 7.704, 7.809], [1.872, 3.386, 11.078], [5.713, 2.337, 11.494], [1.794, 10.133, 10.06], [9.418, 9.768, 7.588], [3.578, 1.822, 14.31], [6.929, 5.66, 9.626], [2.437, 3.747, 12.536], [4.374, 5.134, 9.474], [3.86, 3.095, 8.114], [1.38, 1.75, 6.686], [6.755, 5.609, 5.233], [1.702, 1.104, 12.66], [4.916, 7.624, 9.405], [10.026, 8.776, 5.24], [5.055, 3.831, 5.974], [5.302, 3.804, 12.053], [8.527, 1.342, 10.131], [8.08, 2.36, 7.681], [5.452, 6.178, 9.979], [9.644, 4.62, 11.327], [0.134, 9.519, 12.132], [10.437, 7.407, 7.438], [8.373, 3.61, 11.553], [5.292, 5.45, 5.907], [2.692, 6.386, 6.258], [2.586, 0.855, 9.385], [8.342, 5.941, 8.867], [5.481, 6.372, 11.6], [9.48, 5.402, 9.86], [0.071, 2.704, 6.599], [8.96, 0.892, 5.622], [2.035, 4.399, 9.803], [1.106, 8.957, 10.902], [0.26, 3.434, 11.202], [0.304, 0.381, 13.079], [9.948, 10.167, 6.09], [8.339, 5.241, 7.426], [8.464, 3.611, 5.408], [7.373, 1.642, 9.003], [6.982, 1.665, 12.279], [2.215, 7.992, 11.553], [4.491, 1.334, 11.828], [4.161, 2.634, 6.592], [5.199, 0.071, 7.741], [8.218, 5.172, 5.807], [0.951, 0.298, 6.088], [2.693, 2.35, 5.92], [10.4, 7.28, 5.808], [2.547, 5.174, 7.351], [3.906, 0.121, 8.719], [10.383, 8.43, 9.879], [8.208, 7.57, 8.707], [5.4, 6.366, 7.274], [3.919, 6.022, 5.224], [6.625, 0.3, 8.448], [1.715, 1.569, 8.249], [2.6, 2.055, 10.466], [4.995, 1.237, 6.615], [9.597, 8.398, 8.438], [3.162, 4.442, 8.679], [3.12, 7.67, 7.152], [1.366, 6.71, 5.406], [5.348, 5.237, 12.82], [5.691, 4.443, 18.108], [1.816, 9.721, 23.772], [1.818, 6.224, 23.776], [0.15, 4.521, 18.064], [4.075, 4.432, 19.617], [1.815, 2.721, 23.773], [6.362, 9.742, 18.244], [0.198, 6.209, 20.16], [3.743, 0.884, 19.591], [2.862, 6.195, 20.003], [0.191, 2.735, 20.114], [5.424, 6.192, 20.058], [6.693, 9.718, 16.21], [4.222, 4.474, 21.763], [8.436, 7.813, 14.611], [9.471, 4.479, 21.762], [2.967, 7.972, 23.348], [5.276, 8.026, 18.193], [10.163, 9.729, 19.973], [9.475, 7.971, 21.763], [2.845, 7.325, 17.64], [2.964, 0.972, 23.345], [6.742, 0.974, 21.959], [1.49, 6.082, 18.509], [0.381, 9.722, 22.243], [5.632, 6.223, 22.247], [3.893, 7.974, 19.674], [9.482, 7.857, 19.508], [9.468, 0.978, 21.76], [1.496, 4.474, 21.958], [9.508, 9.726, 23.711], [9.506, 2.726, 23.712], [8.174, 2.937, 19.49], [9.509, 6.223, 23.718], [7.074, 2.741, 16.439], [2.828, 9.596, 19.768], [3.472, 6.371, 15.979], [9.445, 4.456, 19.678], [6.746, 4.475, 21.957], [2.792, 4.566, 17.967], [7.808, 0.668, 18.484], [1.792, 5.498, 15.351], [4.218, 0.973, 21.762], [7.069, 6.223, 23.776], [4.259, 9.724, 23.72], [10.338, 1.486, 17.813], [6.547, 2.493, 18.408], [8.213, 0.974, 23.344], [5.415, 9.744, 20.113], [4.259, 6.221, 23.716], [8.218, 7.972, 23.347], [1.501, 7.973, 21.957], [2.964, 4.471, 23.347], [7.065, 2.725, 23.774], [6.749, 7.972, 21.958], [5.628, 2.724, 22.246], [7.067, 9.722, 23.773], [9.495, 1.118, 19.547], [7.798, 8.276, 18.504], [5.629, 9.722, 22.248], [5.208, 0.968, 18.113], [2.57, 1.025, 17.93], [0.379, 2.724, 22.244], [7.781, 5.584, 16.816], [8.216, 4.474, 23.346], [1.493, 0.973, 21.956], [1.518, 2.72, 17.988], [0.381, 6.224, 22.247], [5.387, 2.755, 20.098], [6.631, 6.428, 18.363], [4.224, 7.979, 21.766], [4.255, 2.723, 23.715], [0.204, 0.063, 14.634], [2.86, 2.764, 19.732], [8.197, 6.039, 19.59], [3.799, 7.983, 12.986], [3.494, 9.932, 13.242], [8.603, 7.73, 12.238], [9.893, 6.194, 15.694], [2.64, 3.707, 14.598], [2.431, 10.486, 15.782], [9.523, 1.328, 12.662], [6.555, 5.18, 13.904], [1.584, 2.752, 15.963], [6.317, 4.525, 15.852], [0.021, 7.402, 17.88], [4.284, 4.345, 15.619], [6.6, 8.051, 15.119], [5.808, 8.309, 13.354], [4.014, 5.869, 13.526], [8.762, 0.844, 15.979], [5.572, 6.572, 16.186]]}, "structure_after_r2SCAN": {"cell_angstrom": [10.5, 10.5, 29.0], "elements": "O Si O Si O O O Si Si Si Si O O O O O O O Si O O O O O O O O Si Si O O O Si Si Si Si O O O O O Si O Si Si O O Si O O O Si Si Si O O Si O O O O O O O O O O Si Si O O Si O O O O Hf O Hf O Hf O O O O O O O Hf O O O O Hf O Hf Hf Hf Hf Hf O O O O O O O O Hf Hf O O O O O O O O Hf Hf O O Hf O Hf O O Hf O Hf O Hf O O Hf O Hf O Hf Hf O Hf O O O O O Zr O Sr Sr Zr Sr O O O Zr O O Zr O O Sr O", "tags": "11100011011101111000110011011101001011001111000111100000000100000100000112211211111112122112122122112222121111211122211212222222211211212212112211111111111111111111", "positions_angstrom": [[9.808, 5.605, 12.49], [3.37, 0.869, 12.805], [6.22, 2.412, 9.854], [8.991, 2.382, 6.327], [5.299, 9.043, 7.226], [9.316, 6.219, 5.241], [3.224, 7.904, 14.688], [8.465, 1.922, 11.622], [4.609, 7.704, 7.809], [1.858, 3.348, 11.056], [5.713, 2.26, 11.428], [1.794, 10.091, 9.999], [9.418, 9.768, 7.588], [3.682, 1.612, 14.185], [6.932, 5.652, 9.609], [2.398, 3.684, 12.514], [4.391, 5.132, 9.415], [3.86, 3.095, 8.114], [1.38, 1.75, 6.686], [6.755, 5.609, 5.233], [1.702, 1.057, 12.626], [4.932, 7.627, 9.399], [10.026, 8.776, 5.24], [5.055, 3.831, 5.974], [5.247, 3.708, 11.975], [8.543, 1.292, 10.097], [8.08, 2.36, 7.681], [5.454, 6.165, 9.936], [9.656, 4.548, 11.321], [0.212, 9.422, 12.057], [10.437, 7.407, 7.438], [8.385, 3.544, 11.559], [5.292, 5.45, 5.907], [2.692, 6.386, 6.258], [2.582, 0.833, 9.374], [8.342, 5.941, 8.867], [5.425, 6.29, 11.541], [9.455, 5.405, 9.892], [0.071, 2.704, 6.599], [8.96, 0.892, 5.622], [2.055, 4.395, 9.813], [1.159, 8.874, 10.82], [0.244, 3.356, 11.099], [0.33, 0.275, 13.006], [9.948, 10.167, 6.09], [8.339, 5.241, 7.426], [8.464, 3.611, 5.408], [7.389, 1.63, 8.987], [6.982, 1.594, 12.221], [2.234, 7.816, 11.334], [4.511, 1.222, 11.679], [4.161, 2.634, 6.592], [5.199, 0.071, 7.741], [8.218, 5.172, 5.807], [0.951, 0.298, 6.088], [2.693, 2.35, 5.92], [10.4, 7.28, 5.808], [2.547, 5.174, 7.351], [3.906, 0.121, 8.719], [10.384, 8.385, 9.85], [8.208, 7.57, 8.707], [5.4, 6.366, 7.274], [3.919, 6.022, 5.224], [6.625, 0.3, 8.448], [1.715, 1.569, 8.249], [2.593, 2.024, 10.452], [4.995, 1.237, 6.615], [9.597, 8.398, 8.438], [3.162, 4.442, 8.679], [3.12, 7.67, 7.152], [1.366, 6.71, 5.406], [5.324, 5.134, 12.74], [5.72, 4.119, 17.826], [1.835, 9.368, 23.496], [1.836, 5.87, 23.5], [0.123, 4.156, 17.786], [4.073, 4.076, 19.359], [1.833, 2.367, 23.496], [6.353, 9.421, 18.001], [0.224, 5.853, 19.86], [3.782, 0.529, 19.361], [2.848, 5.822, 19.709], [0.211, 2.382, 19.818], [5.423, 5.843, 19.789], [6.694, 9.384, 15.978], [4.24, 4.12, 21.486], [8.497, 7.643, 14.369], [9.489, 4.125, 21.485], [2.986, 7.618, 23.071], [5.277, 7.719, 17.976], [10.16, 9.374, 19.694], [9.493, 7.618, 21.487], [2.878, 6.995, 17.403], [2.982, 0.618, 23.068], [6.761, 0.62, 21.683], [1.492, 5.709, 18.177], [0.4, 9.368, 21.966], [5.65, 5.869, 21.97], [3.865, 7.607, 19.411], [9.508, 7.506, 19.22], [9.486, 0.624, 21.484], [1.515, 4.12, 21.682], [9.526, 9.372, 23.434], [9.524, 2.372, 23.436], [8.184, 2.603, 19.207], [9.528, 5.87, 23.442], [7.105, 2.451, 16.176], [2.847, 9.248, 19.538], [3.495, 6.196, 15.671], [9.442, 4.122, 19.409], [6.765, 4.121, 21.68], [2.773, 4.131, 17.754], [7.794, 0.34, 18.231], [1.78, 5.227, 15.302], [4.236, 0.619, 21.486], [7.087, 5.869, 23.499], [4.277, 9.37, 23.444], [10.334, 1.088, 17.575], [6.551, 2.154, 18.142], [8.232, 0.62, 23.068], [5.432, 9.451, 19.856], [4.277, 5.867, 23.439], [8.236, 7.619, 23.07], [1.52, 7.619, 21.68], [2.982, 4.117, 23.07], [7.084, 2.372, 23.497], [6.767, 7.618, 21.682], [5.646, 2.371, 21.97], [7.086, 9.368, 23.497], [9.478, 0.759, 19.29], [7.803, 7.959, 18.263], [5.648, 9.368, 21.971], [5.203, 0.639, 17.822], [2.554, 0.685, 17.754], [0.397, 2.37, 21.967], [7.781, 5.362, 16.516], [8.234, 4.12, 23.07], [1.511, 0.619, 21.679], [1.494, 2.356, 17.885], [0.399, 5.87, 21.97], [5.407, 2.407, 19.818], [6.63, 6.144, 18.129], [4.242, 7.625, 21.489], [4.274, 2.369, 23.438], [0.217, -0.148, 14.523], [2.877, 2.401, 19.565], [8.213, 5.702, 19.305], [3.83, 7.859, 12.789], [3.446, 9.786, 12.93], [8.703, 7.659, 12.063], [9.893, 5.902, 15.353], [2.597, 3.412, 14.565], [2.435, 10.255, 15.621], [9.53, 1.217, 12.608], [6.575, 5.107, 13.754], [1.545, 2.374, 15.808], [6.324, 4.242, 15.672], [0.025, 7.058, 17.579], [4.291, 4.13, 15.381], [6.652, 7.735, 14.903], [5.812, 8.195, 13.197], [4.009, 5.787, 13.44], [8.747, 0.52, 15.784], [5.552, 6.318, 16.0]]}, "run_times": ["melt and quench of 2 cells with the learned potential PET-MAD, 64 runs (164 atoms): 3,184 to 4,962 s each on 4 vCPUs (AMD EPYC, Intel Xeon).", "r²SCAN relaxation, 128 runs (164 atoms): 120 to 1,260 s each on 16 vCPUs (AMD EPYC, Intel Xeon).", "HSE06 single point, 4 runs (164 atoms): 461 to 1,024 s each on 16 vCPUs (AMD EPYC, Intel Xeon)."]}